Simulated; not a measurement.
{"formula": "SrCO3", "space_group": "Pmmn", "property": "lattice thermal conductivity", "of": {"temperature_K": 300}, "method": {"name": "harmonic phonons by finite displacements in r²SCAN", "program": "Our DFT code for the forces and phonopy 4.13 for the interpolation, with our own scripts for the force constants and sums", "known_error": "In our tests of r²SCAN, 11 of 136 crystals with a measured structure had an imaginary mode, and in 7 crystals whose lowest mode was at 20i to 73i cm⁻¹, VASP's lay within 9 cm⁻¹ of it."}, "notes": ["Wavevectors q are in the reciprocal axes of the conventional cell.", "The remaining notes are on the crystal's structure and ground state.", "The gap in r²SCAN is typically 20 to 30% too narrow, by our tests."], "values": {"conductivity_W_per_m_K": null}, "structure": {"origin_choice": 2, "cell": {"a": 5.014, "b": 5.212, "c": 4.449}, "sites": [["Sr", "2a", 0.25, 0.25, 0.1191], ["C", "2b", 0.25, 0.75, 0.4941], ["O", "2b", 0.25, 0.75, 0.2034], ["O", "4e", 0.25, 0.5356, 0.6361]], "relaxed_in": "r²SCAN", "starting_structure": "a calculated one from the Open Quantum Materials Database"}, "ground_state": {"method": "r²SCAN", "program": "our DFT code", "energy_above_hull_meV_per_atom": 91, "magnetic_order": "none"}, "notes_on_the_results": {"notes": ["No conductivity was calculated, since the Boltzmann equation needs every phonon to be real.", "There are imaginary modes at 2 of the 9 wavevectors that were calculated. The lowest calculated mode is 65i cm⁻¹ at q = (0, 0, 1/2). It has 80% of its kinetic energy on O and 18% on C, and moves the atoms mostly along a. So the crystal would distort at 0 K, unless zero-point motion prevents it. Heat can make such a structure stable, which harmonic phonons can't show.", "The remaining notes are on the crystal's structure and ground state.", "The crystal lies 91 meV per atom above another structure of this formula, a measured one (COD 9008198) in space group Pnma."]}, "run_times": {"this_property": ["Our DFT code, r²SCAN single point, 44 runs: from 9 s (10 atoms, 128 k-points) to 27 s (20 atoms, 64 k-points) on 4 vCPUs, summing to 15 min.", "Our DFT code, r²SCAN single point, 15 runs (40 atoms, 32 k-points): 15 to 23 s each on 16 vCPUs, summing to 4.8 min.", "Our DFT code, r²SCAN DFPT permittivity and Born charges with their ground state (10 atoms, 96 k-points, further k-points of its own for the field's response): 8 s on 16 vCPUs (AMD EPYC).", "phonopy, phonon spectrum and thermal properties from given force constants (10 atoms): 2 s on 4 vCPUs (Intel Xeon).", "phonopy, phonon density of states from given force constants (10 atoms): 2 s on 4 vCPUs (Intel Xeon).", "Together these used 2.4 vCPU-hours."]}}